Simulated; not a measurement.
{"material": "amorphous Ti₀.₉Zr₀.₁O₂ on monolayer MoS₂", "family": "amorphous insulators on monolayer channels", "design": {"channel": "MoS2", "host": "Ti", "guest": "Zr", "share": 0.1, "nitrogen": 0}, "what": "one periodic stack of amorphous Ti₀.₉Zr₀.₁O₂ and monolayer MoS₂, with two interfaces", "formula": "Mo12Ti34Zr4H8O80S24", "method": "A stack is periodic, with one perfect trigonal prismatic sheet of 12 formula units between the two faces of a film of the insulator. The film was melted and quenched alone by the learned potential PET-MAD, with every mass set to 25 u, and four hydrogens on each face, which extra anions balance (two H₂O in an oxide). Restraints kept it within 21 Å, the anions apart, and each hydrogen on an anion near its face. That potential, with D3's dispersion, laid the sheet on the film and set the stack's height. Then r²SCAN+rVV10 relaxed its atoms for up to about eight steps at Γ, and r²SCAN at one other k-point lined up the sheet and the film's middle by the potentials at their atoms. The insulator's edges are medians over 6 cells of the glass alone, which PET-MAD quenched and r²SCAN relaxed. They are from PBE0 with 1/ε∞ of exact exchange, in one snapshot of PET-MAD's zero-point and 300 K vibrations. The sheet is cut from the 2H crystal, as r²SCAN+rVV10 relaxes that. Its edges are the free sheet's in HSE06, each moved as spin–orbit coupling moves r²SCAN's. The code is our DFT code, but for the crystal, the spin–orbit shifts and the glass's ε∞, which are VASP's.", "check_against_measurements": {"summary": "This method failed its check, against 20 barriers for holes by photoemission on MoS₂ and WS₂ of one or more layers. A change of insulator was 1.31 eV off (root mean square), where 0.5 was allowed and predicting no change gives 1.28. The values were 1.0 eV off, and the worst, one each of TiO₂ and ZnO, 2.5 eV. Three changes of channel on silica were 0.95 eV off, against 0.57. Six conduction edges by internal photoemission were from 0.4 eV too low to 1.4 eV too high. These figures are from before hydrogen was tethered to the anions in the melt. The channel's gap, which the barrier for electrons subtracts, is unchecked, as are the density, the permittivity and the bonds.", "properties": {}}, "caveats": ["The barriers rest on the dipoles of the film's faces, which the potential and the assumed amount of hydrogen set, and the standard errors leave that out. The potential feels no long-range field, and nothing keeps a film unpolarised. So a stack's barriers are for the film's middle, between faces whose own can differ by 2 eV. An insulator that is grown on a sheet may meet it quite differently, and its screening of the sheet's gap isn't included.", "A stack has a gap if r²SCAN gives it over 0.3 eV at its one k-point. The others are averaged in, and the mean is unsound if they are the majority.", "By our own rule, a cell is partly crystallised if its cations' strongest Bragg peak is over half a perfect crystal's. Glassy ones have 0.15 to 0.4 of it, and some lie between.", "The hybrid's gaps of these glasses can miss those of real films by about 2 eV either way. Silica's is 9.9 eV against a measured 8.9 (Afanas'ev and Stesmans, 2000).", "The quick quench leaves defects in some films, such as molecules of water, or silicon with under four anions."], "against_photoemission": "This very pair wasn't compared. In the check's TiO₂ on monolayer MoS₂, the barrier for holes is within 0.1 eV of one group's measured value. In the check's TiO₂ on multilayer MoS₂, the barrier for holes is 2.49 eV above one group's measured value. Those two groups' measurements conflict by about 2.5 eV, once the calculated change with thickness is allowed for. This design may miss by another amount.", "this_stack": {"electron_barrier_ev": 0.435, "hole_barrier_ev": 2.312, "r2scan_gap_at_one_k_point_ev": 1.53}, "mean_of_all_stacks": {"electron_barrier_ev": 0.521, "hole_barrier_ev": 2.227, "percent_with_a_gap": 100.0}, "partly_crystallised": false, "strongest_bragg_peak_of_the_cations": 0.283, "closest_pair_across_without_hydrogen": {"atoms": "S–O", "angstrom": 2.96}, "hydrogens_on_no_anion": 0, "oxygens_with_two_or_more_hydrogens": 1, "quench_ps": 14.4, "structure_from_learned_potential": {"lattice_angstrom": [[11.0, 0.0, 0.0], [-5.5, 9.526, 0.0], [0.0, 0.0, 21.662]], "sites_fractional": [["Mo", 0.1634, 0.6776, 0.0711], ["S", 0.8289, 0.3463, 0.0017], ["S", 0.8296, 0.3455, 0.1434], ["Mo", 0.3284, 0.009, 0.0704], ["S", 0.9957, 0.6785, 0.0001], ["S", 0.9979, 0.6792, 0.144], ["Mo", 0.1635, 0.1782, 0.0719], ["S", 0.8309, 0.8461, 0.0012], ["S", 0.8305, 0.8446, 0.1444], ["Mo", 0.3296, 0.5111, 0.071], ["S", 0.997, 0.1778, 0.0013], ["S", 0.9982, 0.1791, 0.1447], ["Mo", 0.497, 0.844, 0.0707], ["S", 0.1621, 0.5099, 0.9995], ["S", 0.1644, 0.5122, 0.1434], ["Mo", 0.4955, 0.3446, 0.0714], ["S", 0.1617, 0.0111, 0.9995], ["S", 0.1644, 0.0123, 0.1428], ["Mo", 0.6632, 0.6784, 0.0721], ["S", 0.3291, 0.3441, 0.9994], ["S", 0.3295, 0.3455, 0.143], ["Mo", 0.8308, 0.0116, 0.073], ["S", 0.4974, 0.6777, 0.9994], ["S", 0.4954, 0.678, 0.1431], ["Mo", 0.6633, 0.1769, 0.0717], ["S", 0.3299, 0.8433, 0.9985], ["S", 0.3313, 0.8439, 0.1419], ["Mo", 0.8293, 0.513, 0.0724], ["S", 0.4967, 0.1777, 0.9994], ["S", 0.4953, 0.1748, 0.1414], ["Mo", 0.9972, 0.8453, 0.0721], ["S", 0.6628, 0.5123, 0.0004], ["S", 0.6617, 0.5111, 0.144], ["Mo", 0.9973, 0.3447, 0.0722], ["S", 0.6657, 0.0123, 0.0002], ["S", 0.6619, 0.0102, 0.1439], ["O", 0.7928, 0.5275, 0.2928], ["Ti", 0.2474, 0.9792, 0.7665], ["O", 0.4282, 0.9812, 0.4625], ["O", 0.1047, 0.4515, 0.4416], ["Ti", 0.9483, 0.6956, 0.4978], ["O", 0.9154, 0.0324, 0.8652], ["O", 0.8491, 0.4628, 0.4824], ["O", 0.565, 0.4744, 0.7867], ["O", 0.6776, 0.9043, 0.471], ["Zr", 0.3943, 0.845, 0.6609], ["O", 0.951, 0.1818, 0.492], ["O", 0.7924, 0.3872, 0.6292], ["Ti", 0.096, 0.1204, 0.7084], ["O", 0.2982, 0.9221, 0.5787], ["O", 0.9172, 0.4205, 0.3646], ["Ti", 0.4664, 0.0832, 0.5415], ["O", 0.2964, 0.9458, 0.6954], ["O", 0.4844, 0.3151, 0.2577], ["Ti", 0.8903, 0.6879, 0.3409], ["O", 0.3872, 0.9976, 0.8187], ["O", 0.2441, 0.9075, 0.2623], ["O", 0.2986, 0.4174, 0.5847], ["O", 0.0693, 0.0619, 0.5323], ["O", 0.5188, 0.4444, 0.6321], ["Ti", 0.4025, 0.3439, 0.555], ["O", 0.3251, 0.1523, 0.5299], ["Ti", 0.7319, 0.5864, 0.8259], ["O", 0.5825, 0.2322, 0.4865], ["Ti", 0.9345, 0.2619, 0.7308], ["O", 0.7098, 0.6345, 0.386], ["O", 0.2604, 0.6428, 0.6338], ["O", 0.5545, 0.0217, 0.5968], ["O", 0.5689, 0.2618, 0.7157], ["O", 0.583, 0.8377, 0.6487], ["O", 0.9986, 0.0007, 0.4211], ["O", 0.4015, 0.4042, 0.3581], ["O", 0.5421, 0.2411, 0.5957], ["O", 0.8705, 0.6483, 0.7673], ["O", 0.7856, 0.2407, 0.5403], ["O", 0.7846, 0.0997, 0.7732], ["O", 0.0691, 0.6829, 0.3136], ["Ti", 0.7417, 0.3619, 0.328], ["O", 0.8028, 0.1696, 0.6608], ["Zr", 0.8935, 0.3136, 0.4519], ["O", 0.7289, 0.7269, 0.8687], ["O", 0.2562, 0.7273, 0.4273], ["Zr", 0.4793, 0.7967, 0.4289], ["O", 0.0777, 0.6481, 0.5448], ["Ti", 0.6687, 0.6054, 0.5985], ["O", 0.556, 0.9042, 0.3491], ["O", 0.5897, 0.911, 0.8579], ["Ti", 0.0149, 0.0469, 0.3379], ["O", 0.452, 0.106, 0.3293], ["O", 0.8553, 0.7948, 0.5037], ["O", 0.8707, 0.3836, 0.7754], ["O", 0.71, 0.1773, 0.396], ["Ti", 0.7287, 0.9622, 0.7034], ["Ti", 0.4944, 0.1385, 0.4103], ["O", 0.0588, 0.2217, 0.7673], ["O", 0.018, 0.8614, 0.6195], ["O", 0.9436, 0.8615, 0.3122], ["Ti", 0.1847, 0.1526, 0.4592], ["O", 0.9641, 0.675, 0.4154], ["O", 0.5971, 0.3507, 0.3829], ["Ti", 0.9161, 0.2022, 0.5801], ["Ti", 0.5566, 0.4994, 0.4162], ["O", 0.0381, 0.4067, 0.5801], ["Ti", 0.7034, 0.0753, 0.3267], ["O", 0.0334, 0.4583, 0.6918], ["Ti", 0.203, 0.455, 0.6395], ["O", 0.3211, 0.1437, 0.4112], ["Ti", 0.2522, 0.4278, 0.403], ["O", 0.3122, 0.4574, 0.7145], ["O", 0.8077, 0.9963, 0.5719], ["O", 0.6996, 0.8311, 0.7615], ["O", 0.3872, 0.7569, 0.7457], ["O", 0.7501, 0.7001, 0.6667], ["O", 0.1361, 0.7755, 0.797], ["O", 0.5659, 0.0218, 0.7158], ["O", 0.5985, 0.6972, 0.5576], ["O", 0.1877, 0.1254, 0.2953], ["Ti", 0.3688, 0.2318, 0.3234], ["O", 0.4486, 0.6006, 0.4276], ["Ti", 0.0133, 0.5818, 0.7565], ["O", 0.9381, 0.2982, 0.8882], ["Ti", 0.6069, 0.8634, 0.5608], ["Ti", 0.2396, 0.7887, 0.5095], ["O", 0.1369, 0.2406, 0.3883], ["O", 0.6414, 0.1901, 0.8527], ["O", 0.8694, 0.0775, 0.3203], ["Ti", 0.9316, 0.7907, 0.6939], ["O", 0.4243, 0.79, 0.5262], ["Ti", 0.3163, 0.5863, 0.7767], ["O", 0.8191, 0.5809, 0.5697], ["Ti", 0.9795, 0.526, 0.618], ["Ti", 0.6353, 0.1935, 0.6594], ["O", 0.399, 0.5889, 0.8486], ["Ti", 0.8103, 0.3383, 0.8569], ["Ti", 0.1119, 0.583, 0.3745], ["O", 0.0166, 0.6687, 0.679], ["O", 0.128, 0.8662, 0.4929], ["O", 0.0573, 0.9396, 0.7465], ["O", 0.7138, 0.2159, 0.2764], ["Ti", 0.7148, 0.3756, 0.5428], ["Ti", 0.5634, 0.0294, 0.8071], ["O", 0.0521, 0.2458, 0.6544], ["O", 0.2255, 0.146, 0.6418], ["O", 0.1417, 0.5506, 0.7984], ["Ti", 0.8741, 0.9663, 0.4923], ["O", 0.9043, 0.9878, 0.6867], ["O", 0.2982, 0.3429, 0.4782], ["O", 0.572, 0.4573, 0.5108], ["Zr", 0.4461, 0.3511, 0.7217], ["O", 0.2265, 0.5339, 0.3398], ["O", 0.7929, 0.4927, 0.8751], ["O", 0.2808, 0.1726, 0.7575], ["Ti", 0.1674, 0.0044, 0.5841], ["Ti", 0.7423, 0.891, 0.84], ["H", 0.3293, 0.9623, 0.2872], ["H", 0.5121, 0.2586, 0.2338], ["H", 0.1437, 0.7701, 0.2911], ["H", 0.1986, 0.9638, 0.2642], ["H", 0.9792, 0.0966, 0.8339], ["H", 0.2045, 0.7638, 0.8202], ["H", 0.4572, 0.6729, 0.8721], ["H", 0.9268, 0.2044, 0.8863]]}, "structure_after_r2scan": {"lattice_angstrom": [[11.0, 0.0, 0.0], [-5.5, 9.526, 0.0], [0.0, 0.0, 21.662]], "sites_fractional": [["Mo", 0.1674, 0.687, 0.0699], ["S", 0.8328, 0.355, 0.9995], ["S", 0.8339, 0.3553, 0.1427], ["Mo", 0.3331, 0.0189, 0.0696], ["S", 0.0001, 0.688, 0.9983], ["S", 0.0014, 0.6877, 0.1428], ["Mo", 0.1681, 0.1876, 0.0713], ["S", 0.8342, 0.8556, 0.9996], ["S", 0.8343, 0.8536, 0.1436], ["Mo", 0.3335, 0.5205, 0.0704], ["S", 0.0016, 0.1869, 0.0002], ["S", 0.002, 0.1887, 0.1439], ["Mo", 0.5014, 0.8544, 0.0694], ["S", 0.1666, 0.5196, 0.998], ["S", 0.1676, 0.5214, 0.1427], ["Mo", 0.5006, 0.3545, 0.0708], ["S", 0.1665, 0.0208, 0.9982], ["S", 0.168, 0.0203, 0.1423], ["Mo", 0.6672, 0.6877, 0.0709], ["S", 0.3339, 0.3536, 0.9985], ["S", 0.3345, 0.355, 0.1432], ["Mo", 0.8348, 0.0214, 0.072], ["S", 0.501, 0.6869, 0.9981], ["S", 0.5, 0.6881, 0.1423], ["Mo", 0.6675, 0.1872, 0.0708], ["S", 0.3338, 0.8531, 0.997], ["S", 0.3353, 0.8529, 0.1411], ["Mo", 0.8333, 0.522, 0.0707], ["S", 0.5008, 0.1875, 0.9984], ["S", 0.4992, 0.1847, 0.1412], ["Mo", 0.0008, 0.8543, 0.0708], ["S", 0.6662, 0.5214, 0.9989], ["S", 0.667, 0.5213, 0.1431], ["Mo", 0.0009, 0.3545, 0.0709], ["S", 0.6704, 0.0226, 0.9987], ["S", 0.6663, 0.0199, 0.1431], ["O", 0.7954, 0.5361, 0.2889], ["Ti", 0.248, 0.98, 0.7672], ["O", 0.4253, 0.9749, 0.4629], ["O", 0.0942, 0.4425, 0.4407], ["Ti", 0.9442, 0.6932, 0.4978], ["O", 0.9114, 0.0247, 0.8628], ["O", 0.8438, 0.4609, 0.4839], ["O", 0.5691, 0.4716, 0.7871], ["O", 0.6731, 0.8994, 0.471], ["Zr", 0.3914, 0.8418, 0.6621], ["O", 0.9463, 0.1797, 0.4907], ["O", 0.7923, 0.3882, 0.6293], ["Ti", 0.0955, 0.1206, 0.7071], ["O", 0.2965, 0.9182, 0.5793], ["O", 0.9027, 0.4169, 0.3642], ["Ti", 0.4637, 0.0789, 0.5417], ["O", 0.2969, 0.946, 0.6958], ["O", 0.5297, 0.3206, 0.2686], ["Ti", 0.8921, 0.6875, 0.341], ["O", 0.3909, 0.0027, 0.8172], ["O", 0.2408, 0.901, 0.2619], ["O", 0.2988, 0.4181, 0.5849], ["O", 0.0675, 0.0592, 0.5305], ["O", 0.5159, 0.4386, 0.6329], ["Ti", 0.3968, 0.3386, 0.5554], ["O", 0.3231, 0.1476, 0.5293], ["Ti", 0.7343, 0.5855, 0.8273], ["O", 0.5829, 0.2275, 0.4873], ["Ti", 0.9314, 0.2611, 0.7317], ["O", 0.7096, 0.6292, 0.3874], ["O", 0.255, 0.64, 0.6333], ["O", 0.5536, 0.0187, 0.5962], ["O", 0.5676, 0.2579, 0.7157], ["O", 0.583, 0.836, 0.6486], ["O", 0.9989, 0.0006, 0.4197], ["O", 0.4022, 0.3993, 0.3592], ["O", 0.5404, 0.2364, 0.5961], ["O", 0.8729, 0.6523, 0.7683], ["O", 0.7851, 0.2407, 0.5413], ["O", 0.7814, 0.1054, 0.7729], ["O", 0.0671, 0.68, 0.3142], ["Ti", 0.7221, 0.3621, 0.3192], ["O", 0.802, 0.1672, 0.6607], ["Zr", 0.8816, 0.3082, 0.4503], ["O", 0.7207, 0.7189, 0.8709], ["O", 0.2507, 0.7189, 0.4288], ["Zr", 0.474, 0.792, 0.4279], ["O", 0.072, 0.6453, 0.5459], ["Ti", 0.6651, 0.6047, 0.6025], ["O", 0.5543, 0.8973, 0.349], ["O", 0.5878, 0.9146, 0.8577], ["Ti", 0.0196, 0.0487, 0.337], ["O", 0.4523, 0.0957, 0.3313], ["O", 0.8544, 0.795, 0.5011], ["O", 0.8698, 0.3851, 0.7772], ["O", 0.704, 0.1598, 0.3987], ["Ti", 0.7265, 0.961, 0.7037], ["Ti", 0.5001, 0.1324, 0.411], ["O", 0.0559, 0.2193, 0.7671], ["O", 0.0134, 0.8558, 0.6191], ["O", 0.9498, 0.8628, 0.3129], ["Ti", 0.1838, 0.1474, 0.4583], ["O", 0.9652, 0.6721, 0.4161], ["O", 0.5982, 0.3459, 0.3843], ["Ti", 0.9144, 0.2008, 0.5788], ["Ti", 0.5548, 0.4961, 0.4175], ["O", 0.0369, 0.405, 0.5816], ["Ti", 0.7028, 0.0704, 0.3263], ["O", 0.034, 0.4572, 0.6934], ["Ti", 0.2011, 0.4529, 0.6401], ["O", 0.3255, 0.1446, 0.411], ["Ti", 0.2479, 0.4248, 0.4035], ["O", 0.3104, 0.4543, 0.7144], ["O", 0.8065, 0.9939, 0.5709], ["O", 0.6984, 0.8327, 0.7636], ["O", 0.3837, 0.7512, 0.7452], ["O", 0.7467, 0.6993, 0.6703], ["O", 0.1375, 0.7766, 0.7972], ["O", 0.5642, 0.0179, 0.7154], ["O", 0.5996, 0.6949, 0.5573], ["O", 0.1993, 0.1262, 0.2951], ["Ti", 0.3753, 0.2287, 0.3258], ["O", 0.4445, 0.5954, 0.4275], ["Ti", 0.0126, 0.5801, 0.7583], ["O", 0.9483, 0.3002, 0.8859], ["Ti", 0.6045, 0.86, 0.5604], ["Ti", 0.2365, 0.7826, 0.5099], ["O", 0.1376, 0.2383, 0.3868], ["O", 0.6462, 0.1958, 0.8552], ["O", 0.8713, 0.0754, 0.3209], ["Ti", 0.9309, 0.7892, 0.6956], ["O", 0.4209, 0.7849, 0.5267], ["Ti", 0.3134, 0.5811, 0.7773], ["O", 0.8102, 0.5804, 0.5699], ["Ti", 0.98, 0.5253, 0.6192], ["Ti", 0.6342, 0.19, 0.6595], ["O", 0.3994, 0.5784, 0.8469], ["Ti", 0.8163, 0.341, 0.8606], ["Ti", 0.0991, 0.5724, 0.3743], ["O", 0.0149, 0.666, 0.6804], ["O", 0.1266, 0.864, 0.4942], ["O", 0.0569, 0.9402, 0.7455], ["O", 0.7144, 0.2105, 0.277], ["Ti", 0.711, 0.3765, 0.5439], ["Ti", 0.5694, 0.0367, 0.8077], ["O", 0.0517, 0.2436, 0.6538], ["O", 0.2215, 0.14, 0.6398], ["O", 0.1411, 0.5494, 0.8001], ["Ti", 0.8708, 0.9657, 0.4912], ["O", 0.9012, 0.9865, 0.6865], ["O", 0.2911, 0.3371, 0.4788], ["O", 0.564, 0.4476, 0.5101], ["Zr", 0.4471, 0.351, 0.7227], ["O", 0.2205, 0.5278, 0.3409], ["O", 0.8023, 0.4988, 0.8759], ["O", 0.279, 0.1725, 0.7558], ["Ti", 0.1627, 0.9966, 0.5828], ["Ti", 0.7348, 0.8828, 0.8429], ["H", 0.3267, 0.9534, 0.2865], ["H", 0.5214, 0.263, 0.2329], ["H", 0.1414, 0.7676, 0.291], ["H", 0.1988, 0.9607, 0.2638], ["H", 0.9722, 0.0892, 0.8307], ["H", 0.205, 0.7654, 0.8215], ["H", 0.4425, 0.6412, 0.8813], ["H", 0.9364, 0.2061, 0.8861]]}, "definitions": "The barrier for holes is the channel's valence edge less the insulator's, and that for electrons is the insulator's conduction edge less the channel's. By our own rule, the glass's valence edge passes over one filled level for every 20 anions, which in oxides usually puts it 0.2 to 0.7 eV under the highest, and with nitrogen can put it further. Its conduction edge passes over up to as many empty levels that are spread over fewer than ten atoms.", "run_times": ["r²SCAN and HSE06 on the channel in our DFT code, 2 runs (3 to 12 atoms): 8 to 30 s each on 16 vCPUs (AMD EPYC, Intel Xeon).", "melt, quench and vibrations of the glass with PET-MAD, 6 runs (102 atoms): 1,871 to 3,181 s each on 4 vCPUs (AMD EPYC).", "r²SCAN relaxation of the glass in our DFT code, 6 runs (102 atoms): 281 to 571 s each on 16 vCPUs (AMD EPYC, Intel Xeon).", "levels of the glass in our DFT code, once with HSE06 and twice with dielectric-dependent PBE0, 6 runs (102 atoms): 290 to 470 s each on 16 vCPUs (AMD EPYC, Intel Xeon).", "melt and quench of the film with PET-MAD, 16 runs (126 atoms): 878 to 4,429 s each on 4 vCPUs (AMD EPYC, Intel Xeon).", "relaxation of the sheet on the film with PET-MAD and D3, 16 runs (162 atoms): 410 to 1,611 s each on 4 vCPUs (AMD EPYC, Intel Xeon).", "r²SCAN+rVV10 relaxation of the stack in our DFT code, 15 runs (162 atoms): 62 to 128 s each on 16 vCPUs (AMD EPYC, Intel Xeon).", "r²SCAN+rVV10 relaxation of the stack in our DFT code, with no result as it stopped with an error, 2 runs: 146 to 153 s each on 16 vCPUs (AMD EPYC)."]}